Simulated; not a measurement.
{"series": "CH3NCCH* → CH3N* + CHC*, on the clean faces of conductors", "what_changes": "the face", "about": "These values are gathered from the members' own records, and the series may have further members that aren't given here. A pair of members is compared in the methods that have both. The methods disagree on it if two put it in opposite orders, each by more than any stated margin, and it's otherwise too close to tell if one is within that margin. Signs are counted likewise. A percentage is null where the mean size is within the margin. Agreement between methods doesn't show that they're right.", "quantities": [{"quantity": "the reaction's energy, in eV", "methods_and_checks": ["Plane-wave PAW DFT. rev-vdW-DF2 made the structures and vibrations, from starts that learned potentials proposed, and r²SCAN+rVV10, optB88-vdW and RPBE are single points on those structures. optB88-vdW is close kin to rev-vdW-DF2, so their agreement shows little, and RPBE has no dispersion, so it binds large fragments too weakly. A star marks what is adsorbed. Each fragment is alone in its cell on a clean face, where a film that grows is crowded and rough. Energies are electronic, with no zero-point energy unless they say so. Against 9 binding energies of H, O and small molecules on Ru, Rh and Ir, derived from measurements, the mean absolute error was 0.33 eV (29% of the mean size) in rev-vdW-DF2, 0.49 (43%) in r²SCAN+rVV10, 0.33 (29%) in optB88-vdW and 0.29 (25%) in RPBE. In rev-vdW-DF2, all of them were too strong. RPBE's error is mostly that of NH₃ and two alkanes, which it binds too weakly or not at all. In rev-vdW-DF2, 7 differences between them of over 0.2 eV (0.61 on average) were 25% off, and 100% had the right sign. So rev-vdW-DF2 missed our pass mark (0.2 eV and 25%, with differences under 50% off and 85% right in sign). Trends between faces are barely tested. No measured case had a halogen, a precursor or a large ligand, or was on Mo or a compound."], "members": [{"member": "RuAl(100)", "rev-vdW-DF2": 0.67, "r²SCAN+rVV10": 0.82, "optB88-vdW": 0.56, "RPBE": 0.67}, {"member": "ScSi(010)", "rev-vdW-DF2": 0.88, "r²SCAN+rVV10": 0.93, "optB88-vdW": 0.81, "RPBE": 0.96}], "agreement": {"margin": 0.05, "all methods but RPBE": {"on_each_member's_sign": {"agree": 2, "disagree": 0}, "on_each_pair's_order": {"agree": 1, "disagree": 0}}, "all methods": {"on_each_member's_sign": {"agree": 2, "disagree": 0}, "on_each_pair's_order": {"agree": 1, "disagree": 0}}, "r²SCAN+rVV10 against rev-vdW-DF2": {"on_each_member's_sign": {"agree": 2, "disagree": 0}, "on_each_pair's_order": {"agree": 1, "disagree": 0}, "mean_difference": 0.1, "mean_absolute_difference_as_percent_of_the_mean_size": 12.9, "mean_absolute_difference_in_changes_between_members_as_percent_of_their_mean_size": 47.6}, "optB88-vdW against rev-vdW-DF2": {"on_each_member's_sign": {"agree": 2, "disagree": 0}, "on_each_pair's_order": {"agree": 1, "disagree": 0}, "mean_difference": -0.09, "mean_absolute_difference_as_percent_of_the_mean_size": 11.6, "mean_absolute_difference_in_changes_between_members_as_percent_of_their_mean_size": 19.0}, "RPBE against rev-vdW-DF2": {"on_each_member's_sign": {"agree": 2, "disagree": 0}, "on_each_pair's_order": {"agree": 1, "disagree": 0}, "mean_difference": 0.04, "mean_absolute_difference_as_percent_of_the_mean_size": 5.2, "mean_absolute_difference_in_changes_between_members_as_percent_of_their_mean_size": 38.1}}}, {"quantity": "the barrier, as the rise from the reactants to the highest of them, the top and the products, in eV", "methods_and_checks": ["Plane-wave PAW DFT. rev-vdW-DF2 made the structures and vibrations, from starts that learned potentials proposed, and r²SCAN+rVV10, optB88-vdW and RPBE are single points on those structures. optB88-vdW is close kin to rev-vdW-DF2, so their agreement shows little, and RPBE has no dispersion, so it binds large fragments too weakly. A star marks what is adsorbed. Each fragment is alone in its cell on a clean face, where a film that grows is crowded and rough. Energies are electronic, with no zero-point energy unless they say so. Against 15 barriers of small molecules on Ru, Rh, Ir and NiAl, derived from measurements (three are those of functionals that match molecular beams, one of them RPBE), the mean absolute error was 0.41 eV (46% of the mean size) in rev-vdW-DF2, 0.50 (55%) in r²SCAN+rVV10, 0.35 (39%) in optB88-vdW and 0.16 (18%) in RPBE. On average rev-vdW-DF2 put the 7 from the gas 0.56 eV (77%) too low, the 5 splittings on the surface 0.29 eV (31%) too low and the 3 recombinations 0.28 eV (22%) too high. In rev-vdW-DF2, 29 differences between them of over 0.2 eV (0.87 on average) were 58% off, and 86% had the right sign. So rev-vdW-DF2 missed our pass mark (0.2 eV and 25%, with differences under 50% off and 85% right in sign). RPBE met it. Trends between faces are barely tested. No measured case had a halogen, a precursor or a large ligand, or was on Mo or a silicide."], "members": [{"member": "RuAl(100)", "rev-vdW-DF2": 1.19, "r²SCAN+rVV10": 1.24, "optB88-vdW": 1.16, "RPBE": 1.24}, {"member": "ScSi(010)", "rev-vdW-DF2": 1.4, "r²SCAN+rVV10": 1.47, "optB88-vdW": 1.34, "RPBE": 1.49}], "agreement": {"margin": 0.05, "all methods but RPBE": {"on_each_member's_sign": {"agree": 2, "disagree": 0}, "on_each_pair's_order": {"agree": 1, "disagree": 0}}, "all methods": {"on_each_member's_sign": {"agree": 2, "disagree": 0}, "on_each_pair's_order": {"agree": 1, "disagree": 0}}, "r²SCAN+rVV10 against rev-vdW-DF2": {"on_each_member's_sign": {"agree": 2, "disagree": 0}, "on_each_pair's_order": {"agree": 1, "disagree": 0}, "mean_difference": 0.06, "mean_absolute_difference_as_percent_of_the_mean_size": 4.6, "mean_absolute_difference_in_changes_between_members_as_percent_of_their_mean_size": 9.5}, "optB88-vdW against rev-vdW-DF2": {"on_each_member's_sign": {"agree": 2, "disagree": 0}, "on_each_pair's_order": {"agree": 1, "disagree": 0}, "mean_difference": -0.045, "mean_absolute_difference_as_percent_of_the_mean_size": 3.5, "mean_absolute_difference_in_changes_between_members_as_percent_of_their_mean_size": 14.3}, "RPBE against rev-vdW-DF2": {"on_each_member's_sign": {"agree": 2, "disagree": 0}, "on_each_pair's_order": {"agree": 1, "disagree": 0}, "mean_difference": 0.07, "mean_absolute_difference_as_percent_of_the_mean_size": 5.4, "mean_absolute_difference_in_changes_between_members_as_percent_of_their_mean_size": 19.0}}}]}